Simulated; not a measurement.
{"fragment": "Cu(P(CH3)3)Cp", "formula": "CuPC8H14", "covered_by": "CH3CH(CH2)CH3*, 5 in the cell, or 2.7 a nm²", "abbreviations": {"CH3CH(CH2)CH3": "isobutyl, C4H9", "Cp": "cyclopentadienyl, C5H5"}, "face": "θ-CuAl₂(001)", "about": "Part of a network of reactions for the thermal atomic layer deposition of CuAl2 on itself. The slab was cut from the crystal at rev-vdW-DF2's lattice (a = 6.044, c = 4.870 Å), and is 7.1 Å thick, with its lowest 55% of atoms held and Al outermost. In rev-vdW-DF2 it had the lowest surface energy of 29 endings of 9 low-index faces that aren't polar, each in its smallest cell, at chemical potentials midway between those of the film's equilibria with its two neighbouring solids. In rev-vdW-DF2's tests of this slab with Cl, CO and an adatom, a finer k-mesh than the energies' moved an energy of adsorption by up to 0.07 eV (5.8%), a wider cell (where the site was the same) by 0.02 eV (1.8%), and more held layers by 0.10 eV (8.0%), where the percentages are of those energies' mean size. The film is taken to be this form of the crystal, though it may grow in another, or be amorphous.", "method": "Plane-wave PAW DFT in our DFT code. rev-vdW-DF2 made the structures and vibrations, from starts that learned potentials proposed, and r²SCAN+rVV10, optB88-vdW and RPBE are single points on those structures. optB88-vdW is close kin to rev-vdW-DF2, so their agreement shows little. RPBE has no dispersion, so it binds large fragments too weakly, to the slab and to each other. A star marks what is adsorbed. Energies are electronic, with no zero-point energy unless they say so. PET-MAD ran with D3 dispersion. The slab is Al80Cu30, with its lowest 60 atoms held, in a cell of 1.83 nm² by 30 Å, with a dipole correction. Its k-mesh is 2×2 shifted for structures and 3×3 for energies, which are extrapolated from a Gaussian smearing of 0.2 eV. Each energy had a search for lower electronic states. rev-vdW-DF2's also tested for a magnet, and the other methods have spin only where it found one. In a bond or a structure the slab's atoms are marked (s) and the layer's (l), and z is from the slab's highest atom under the layer alone. Atoms count as bonded within 1.22 times the sum of their covalent radii plus 0.1 Å, and hollows of different stacking aren't told apart. Wavenumbers are with the slab held still, so by the reduced mass the stretch of a bond to one of its atoms is too low, by up to about half where that atom is much the lighter. The layer is held still too, so the stretch of a heavy atom's bond to one of its light atoms can be several times too low. The layer's copies are spectators, and whatever the equation names is added to them. Every structure has that same count, which stay whole on the slab but are arranged anew, and its energy is taken against the layer alone, as its own search arranged it, which needn't be the lowest way. What is added can squeeze the spectators into the rest of a small cell, which can cost more than on a wide face at this coverage. Only a metal atom that is added, bare or in a complex, may bond to spectators, and not if one of its ligands is their like. Any other bond to one counts as another species, and so as another step. Whether such a layer would form, or last at a process's temperature, isn't tested here.", "the_layer_alone_in_rev-vdW-DF2": {"copies_by_their_bonds": {"C to 1 Al": 5}}, "known_errors": ["Against 9 binding energies of H, O and small molecules on Ru, Rh and Ir, derived from measurements, the mean absolute error was 0.33 eV (29% of the mean size) in rev-vdW-DF2, 0.49 (43%) in r²SCAN+rVV10, 0.33 (29%) in optB88-vdW and 0.29 (25%) in RPBE. In rev-vdW-DF2, all of them were too strong. RPBE's error is mostly that of NH₃ and two alkanes, which it binds too weakly or not at all. In rev-vdW-DF2, 7 differences between them of over 0.2 eV (0.61 on average) were 25% off, and 100% had the right sign. So rev-vdW-DF2 missed our pass mark (0.2 eV and 25%, with differences under 50% off and 85% right in sign). Trends between faces are barely tested. No measured case had a halogen, a precursor or a large ligand, or was on Mo or a compound.", "In all 26 whole reactions that were checked against tabulated enthalpies (of metal halides, carbonyls and RuO₄), all four methods put the way from the gaseous precursor to the film too far uphill, by a mean 1.6 to 1.9 eV a molecule (47% to 57% of the mean size). Their spread doesn't show this error, and how it's shared among the steps is unknown.", "That check is of clean faces. Among spectators only two values were checked, water's binding among O on Ru and CO's barrier to burning among O on Rh (with 0.44 of a layer, against the measured 0.5), and the mean absolute error was 0.18 eV (20% of the mean size) in rev-vdW-DF2, 0.33 (37%) in r²SCAN+rVV10, 0.18 (21%) in optB88-vdW and 0.27 (30%) in RPBE. These are too few for a pass.", "A lower arrangement may exist. A fragment that is no step's reactant has seldom had such a start.", "Of 161 random states and tops on covered faces, a search twice as long from another seed found one lower by over 0.1 eV for 29 (18%), by 1.12 eV at most, and only a higher one for 25. It found one for 1 of the 2 that had none.", "In 14 random cases with no spin in the narrower cells, VASP's r²SCAN+rVV10 gave the saddles' heights over their two ends within 0.008 eV of this program's on average (1.0% of their mean size), and 0.04 eV at worst."], "search": "The learned potential PET-MAD relaxed 112 starts, and then 96 changes to the lowest. The starts brought the free molecule down onto the layer or into a hole in it, or took its poses from the clean face, so a lower form may lie behind a barrier. Some were set aside, as it broke up (9 starts). Another learned potential relaxed the lowest again. DFT relaxed 7 of the proposed structures.", "reaction": "Cu(P(CH3)3)Cp(g) → Cu(P(CH3)3)(Cp)*", "its_energy_eV": {"covered": {"rev-vdW-DF2": -1.83, "r²SCAN+rVV10": -2.21, "optB88-vdW": -2.09, "RPBE": 1.0, "range": "3.21 eV, 180% of their mean size (0.38 eV without RPBE)", "signs": "differ, but only by RPBE's"}, "clean": {"rev-vdW-DF2": -1.77, "r²SCAN+rVV10": -1.78, "optB88-vdW": -1.93, "RPBE": -0.47}}, "rise_from_the_clean_face_eV": {"rev-vdW-DF2": -0.07, "r²SCAN+rVV10": -0.43, "optB88-vdW": -0.16, "RPBE": 1.46, "range": "1.89 eV, 357% of their mean size (0.36 eV without RPBE)", "signs": "differ, but only by RPBE's"}, "entrance": "PET-MAD pressed the molecule through the layer onto the slab and lifted it off in several ways, and DFT relaxed only the highest point of the lowest one or two, with the height of its centre held and springs that keep its bonds from stretching far, which can raise it. A point whose layer then moved by over 0.8 Å is passed over, so the easiest way in may be lower. It lay 6.7 Å from the slab, and at -0.19 eV against the free molecule in rev-vdW-DF2. So no clear barrier over the gas was seen, but the potential may hide one further in. The layer moved by up to 0.6 Å in that relaxation, so a point further in may lie higher.", "in_rev-vdW-DF2": {"bonded": "Cu to 2 Al and 1 Cu; C to 1 Al (×3)", "bonded_on_the_clean_face": "Cu to 3 Al; C to 1 Al", "bonds_to_the_slab_Å": {"Cu1–Al(s)": [2.47, 2.51], "Cu1–Cu(s)": [2.53], "C15–Al(s)": [2.01], "C17–Al(s)": [2.09], "C23–Al(s)": [2.04]}, "own_bonds_Å": {"Cu1–P6": 2.3, "C2–P6": 1.84, "P6–C7": 1.84, "P6–C11": 1.83, "C15–C17": 1.55, "C17–C19": 1.49, "C19–C21": 1.38, "C15–C23": 1.55, "C21–C23": 1.49}, "bader_charge_e": -2.01, "bader_charges_e": {"Cu1": -0.28, "C2": -0.52, "P6": 1.52, "C7": -0.52, "C11": -0.54, "C15": -0.61, "C17": -0.53, "C19": -0.11, "C21": -0.12, "C23": -0.57}, "work_function_eV": {"the_layer_alone": 4.11, "with_it": 3.62}, "to_the_nearest_spectators_Å": ["H13–H(l) 2.28", "H24–H(l) 2.33", "H14–H(l) 2.33"], "structure_Å": "Cu1 0.00 0.00 1.01; C2 -1.26 0.03 4.27; H3 -0.35 -0.50 4.58; H4 -1.62 0.64 5.11; H5 -2.03 -0.72 4.02; P6 -0.93 1.09 2.81; C7 0.22 2.33 3.53; H8 1.17 1.86 3.80; H9 0.42 3.12 2.78; H10 -0.23 2.80 4.42; C11 -2.48 2.06 2.70; H12 -2.77 2.41 3.71; H13 -3.29 1.45 2.28; H14 -2.33 2.94 2.06; C15 2.71 -2.90 1.33; H16 3.16 -3.43 2.20; C17 2.91 -1.37 1.53; H18 3.89 -1.11 1.95; C19 1.74 -0.98 2.36; H20 1.74 -0.11 3.01; C21 0.75 -1.93 2.28; H22 -0.20 -1.94 2.82; C23 1.17 -3.05 1.39; H24 0.82 -4.04 1.71; Cu(s) 0.54 -0.38 -1.43; Al(s) 0.49 1.99 -0.44; Al(s) -1.85 -0.55 -0.54; Al(s) 3.58 -3.60 -0.34; Al(s) 2.83 -0.41 -0.32; Al(s) 0.30 -2.64 -0.41; H(l) -4.83 -0.23 2.46; H(l) 2.15 -5.83 2.39; H(l) -4.21 4.27 2.32"}, "doubts": ["Some of these results are doubtful; see the notes after them."], "notes_on_the_results": {"doubts": ["Cu(P(CH3)3)(Cp)*, with the layer, moves an atom of the slab by about 0.8 Å, so it doesn't simply lie on the face as that was cut.", "Cu(P(CH3)3)(Cp)* is 0.23 eV higher in rev-vdW-DF2 in the lowest pose found with no bond past the usual limit."]}, "run_times": ["a search for a fragment's layers with the learned potential PET-MAD (266 atoms): 10,090 s on 16 vCPUs (AMD EPYC).", "anneals by molecular dynamics, and relaxations with a learned potential, and not DFT (175 atoms): 129 s on one shared H100.", "relaxations with a learned potential, and not DFT, 2 runs (175 to 199 atoms): 1 to 2 s each on one shared H100.", "rev-vdW-DF2 relaxation of a slab in our DFT code, 12 runs (175 to 199 atoms): 218 to 1,787 s each on 16 vCPUs (AMD EPYC, Intel Xeon).", "rev-vdW-DF2 single point on a slab in our DFT code, with a search for lower electronic states, 7 runs (175 to 199 atoms): 49 to 397 s each on 16 vCPUs (AMD EPYC, Intel Xeon).", "a search for a fragment's poses with the learned potential PET-MAD (134 atoms): 1,659 s on 16 vCPUs (Intel Xeon).", "a search for a fragment's poses among spectators with the learned potential PET-MAD (199 atoms): 4,757 s on 16 vCPUs (Intel Xeon).", "r²SCAN+rVV10 single point on a slab in our DFT code, with a search for lower electronic states, 4 runs (175 to 199 atoms): 311 to 1,159 s each on 16 vCPUs (AMD EPYC, Intel Xeon).", "optB88-vdW single point on a slab in our DFT code, with a search for lower electronic states, 4 runs (175 to 199 atoms): 138 to 339 s each on 16 vCPUs (AMD EPYC, Intel Xeon).", "RPBE single point on a slab in our DFT code, with a search for lower electronic states, 4 runs (175 to 199 atoms): 79 to 187 s each on 16 vCPUs (AMD EPYC, Intel Xeon).", "rev-vdW-DF2 force constants of an adsorbate by finite differences in our DFT code, 4 runs (199 atoms): 1,566 to 3,213 s each on 16 vCPUs (Intel Xeon).", "rev-vdW-DF2 relaxation with a molecule's height held in our DFT code, with the learned potential PET-MAD choosing the steps, 2 runs (199 atoms): 573 to 1,419 s each on 16 vCPUs (AMD EPYC, Intel Xeon).", "a run of our DFT code that needed more memory (199 atoms): 651 s on 16 vCPUs (Intel Xeon).", "rev-vdW-DF2 single point on a slab in our DFT code, with a search for lower electronic states (199 atoms): 830 s on 32 vCPUs (Intel Xeon)."]}